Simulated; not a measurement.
{"step": "CH3CC* → CH2CC* + H*", "face": "CoSi₂(110)", "about": "Part of a network of reactions for the thermal atomic layer deposition of CoSi2 on itself. The slab was cut from the crystal at rev-vdW-DF2's lattice (a = 5.349 Å), and is 7.6 Å thick, with its lowest 60% of atoms held and Co and Si outermost. In rev-vdW-DF2 its surface energy is 16% above that of the lowest face that was tried, (111), at chemical potentials midway between those of the film's equilibria with its two neighbouring solids. In rev-vdW-DF2's tests of this slab with Cl, CO and an adatom, a finer k-mesh than the energies' moved an energy of adsorption by up to 0.03 eV (1.8%), a wider cell (where the site was the same) by 0.02 eV (1.3%), and more held layers by 0.03 eV (1.8%), where the percentages are of those energies' mean size.", "method": "Plane-wave PAW DFT in our DFT code. rev-vdW-DF2 made the structures and vibrations, from starts that learned potentials proposed, and r²SCAN+rVV10, optB88-vdW and RPBE are single points on those structures. optB88-vdW is close kin to rev-vdW-DF2, so their agreement shows little, and RPBE has no dispersion, so it binds large fragments too weakly. A star marks what is adsorbed. Each fragment is alone in its cell on a clean face, where a film that grows is crowded and rough. Energies are electronic, with no zero-point energy unless they say so. The slab is Co30Si60, with its lowest 54 atoms held, in a cell of 1.21 nm² by 25 Å, with a dipole correction. Its k-mesh is 2×2 shifted for structures and 3×3 shifted for energies, which are extrapolated from a Gaussian smearing of 0.2 eV. Each energy had a search for lower electronic states. rev-vdW-DF2's also tested for a magnet, and the other methods have spin only where it found one. Wavenumbers are with the slab held still, so by the reduced mass the stretch of a bond to one of its atoms is too low, by up to about half where that atom is much the lighter. Reactants and products are each at their lowest found, and apart, from runs that aren't among those timed here. Atoms count as bonded within 1.22 times the sum of their covalent radii plus 0.1 Å, and hollows of different stacking aren't told apart.", "search": "The learned potential PET-MAD began 18 scans and 40 guesses with the bonds half made, and refined the lowest, which it also tried at 24 other places. Another learned potential climbed from 32 copies of the lowest tops. DFT tried 4 of the lowest paths, and a lower one may exist. Moves between sites and conformers are taken to be faster than the step. One calculator jumped between all these structures, which is the likely cause of any warning on its trajectory's energy.", "known_errors": ["Against 15 barriers of small molecules on Ru, Rh, Ir and NiAl, derived from measurements (three are those of functionals that match molecular beams, one of them RPBE), the mean absolute error was 0.41 eV (46% of the mean size) in rev-vdW-DF2, 0.50 (55%) in r²SCAN+rVV10, 0.35 (39%) in optB88-vdW and 0.16 (18%) in RPBE. On average rev-vdW-DF2 put the 7 from the gas 0.56 eV (77%) too low, the 5 splittings on the surface 0.29 eV (31%) too low and the 3 recombinations 0.28 eV (22%) too high. In rev-vdW-DF2, 29 differences between them of over 0.2 eV (0.87 on average) were 58% off, and 86% had the right sign. So rev-vdW-DF2 missed our pass mark (0.2 eV and 25%, with differences under 50% off and 85% right in sign). RPBE met it. Trends between faces are barely tested. No measured case had a halogen, a precursor or a large ligand, or was on Mo or a silicide.", "A random 162 steps were searched again on PET-MAD alone, about three times as hard and from another seed. In rev-vdW-DF2 its top was over 0.1 eV lower (about 14% of a typical barrier) in 24, and that much higher in 11. Only 10 of the lower ones were converged saddles that lead to the products, and those were at most 0.5 eV lower.", "As a test of the program alone, VASP made r²SCAN+rVV10 single points on the same structures for 1099 steps of smaller fragments without spin. Its barriers differed from our DFT code's by a mean 0.004 eV (0.6% of their mean size), and by at most 0.03."], "outcome": "The top is a saddle that was converged on DFT's forces, with a negative curvature along its mode. DFT relaxations from its two sides gave the structures before and after it. Those could stop at 0.05 eV/Å, so either may be a shelf and no true minimum.", "top_above_the_reactants_eV": {"rev-vdW-DF2": 1.19, "r²SCAN+rVV10": 1.26, "optB88-vdW": 1.32, "RPBE": 1.41, "range": "0.22 eV, 17% of their mean size (0.13 eV without RPBE)"}, "reaction_energy_eV": {"rev-vdW-DF2": 0.35, "r²SCAN+rVV10": 0.24, "optB88-vdW": 0.32, "RPBE": 0.42, "range": "0.18 eV, 54% of their mean size (0.11 eV without RPBE)", "signs": "agree"}, "rates": {"about": "By transition-state theory, at kT/h over the highest in free energy of the top and the two sides, with no tunnelling, diffusion or count of equivalent paths. Where two fragments meet, a constant is per site, and is to be multiplied by both coverages. The adsorbate's atoms vibrate harmonically on a rigid slab, with imaginary modes and those under 50 cm⁻¹ raised to that, which understates the entropy of what is loosely bound.", "°C": [200, 300, 400], "forward": {"rev-vdW-DF2_zero_point_change_to_the_top_eV": -0.16, "rev-vdW-DF2_prefactor_over_the_top_at_300_°C_per_s": "1.1e+12", "log10_rate_constant_per_s": {"rev-vdW-DF2": [1.0, 3.0, 4.4], "r²SCAN+rVV10": [0.3, 2.4, 3.9], "optB88-vdW": [-0.4, 1.8, 3.3], "RPBE": [-1.3, 1.1, 2.7], "range": [2.3, 1.9, 1.7], "range_without_RPBE": [1.4, 1.2, 1.1]}}, "backward": {"rev-vdW-DF2_zero_point_change_to_the_top_eV": -0.05, "rev-vdW-DF2_prefactor_over_the_top_at_300_°C_per_s": "6.6e+12", "log10_rate_constant_per_s": {"rev-vdW-DF2": [4.3, 5.9, 6.9], "r²SCAN+rVV10": [2.4, 4.3, 5.6], "optB88-vdW": [2.5, 4.4, 5.7], "RPBE": [2.8, 4.6, 5.8], "range": [1.9, 1.6, 1.3], "range_without_RPBE": [1.9, 1.6, 1.3]}}}, "in_rev-vdW-DF2": {"apart": {"CH3CC*": "C to 1 Co and 1 Si (×2)", "CH2CC*": "C to 1 Co and 1 Si (×2); C to 1 Si", "H*": "H to 1 Co and 1 Si"}, "along_the_path": {"before": {"eV_against_the_top_on_the_structures_mesh": -0.83, "parting_C3–H6_Å": 1.1, "bonded": "C to 1 Co and 2 Si; C to 2 Si"}, "top": {"eV_against_the_top_on_the_structures_mesh": 0.0, "parting_C3–H6_Å": 1.7, "bonded": "C to 1 Co and 1 Si (×2); C to 1 Co; H to 1 Co"}, "after": {"eV_against_the_top_on_the_structures_mesh": -0.36, "parting_C3–H6_Å": 2.65, "bonded": "C to 1 Co and 1 Si; C to 1 Si; C to 1 Co; H to 1 Co and 1 Si"}}, "at_the_top": {"bonds_to_the_slab_Å": {"C1–Co(s)": [1.89], "C1–Si(s)": [1.96], "C2–Si(s)": [1.95], "C2–Co(s)": [2.29], "C3–Co(s)": [2.12], "H6–Co(s)": [1.52]}, "own_bonds_Å": {"C1–C2": 1.43, "C2–C3": 1.46, "C3–H4": 1.09, "C3–H5": 1.1}, "bader_charge_e": -1.61, "bader_charges_e": {"C1": -0.89, "C2": -0.65, "C3": -0.1, "H4": 0.06, "H5": 0.05, "H6": -0.08}, "work_function_eV": {"clean": 5.09, "with_it": 4.76}, "d_band_centre_of_the_bonded_atoms_when_clean_eV": -1.17, "largest_move_of_a_slab_atom_Å": 0.39, "wavenumbers_cm-1": "813i 212 258 316 360 401 422 480 582 841 939 1049 1070 1215 1414 1870 2982 3058", "structure_Å": "C1 0.00 0.00 0.92; C2 1.01 0.98 1.16; C3 2.13 0.91 2.08; H4 2.32 1.82 2.67; H5 2.23 -0.01 2.67; H6 3.75 0.89 1.55; Co(s) -1.65 -0.36 0.09; Si(s) 0.26 -1.82 0.24; Co(s) 3.08 1.10 0.19; Si(s) 1.11 2.58 0.03"}}, "run_times": ["a search for a fragment's poses with the learned potential PET-MAD (96 atoms): 711 s on 16 vCPUs (AMD EPYC).", "a search for a step's saddles with the learned potential PET-MAD (96 atoms): 1,830 s on 16 vCPUs (AMD EPYC).", "rev-vdW-DF2 search for a saddle and its ends in our DFT code, with the learned potential PET-MAD choosing the steps, 2 runs (96 atoms): 507 to 936 s each on 16 vCPUs (AMD EPYC).", "rev-vdW-DF2 relaxation of a slab in our DFT code (90 atoms): 25 s on 16 vCPUs (AMD EPYC).", "rev-vdW-DF2 single point on a slab in our DFT code, with a search for lower electronic states, 3 runs (90 to 96 atoms): 59 to 470 s each on 16 vCPUs (AMD EPYC, Intel Xeon).", "r²SCAN+rVV10 single point on a slab in our DFT code, with a search for lower electronic states, 2 runs (90 to 96 atoms): 132 to 174 s each on 16 vCPUs (AMD EPYC).", "optB88-vdW single point on a slab in our DFT code, with a search for lower electronic states, 2 runs (90 to 96 atoms): 44 to 154 s each on 16 vCPUs (AMD EPYC, Intel Xeon).", "RPBE single point on a slab in our DFT code, with a search for lower electronic states, 2 runs (90 to 96 atoms): 38 to 72 s each on 16 vCPUs (AMD EPYC, Intel Xeon).", "searches for saddles and their ends with a learned potential, and not DFT (96 atoms): 22 s on one shared H100.", "rev-vdW-DF2 force constants of an adsorbate by finite differences in our DFT code (96 atoms): 1,743 s on 16 vCPUs (Intel Xeon)."]}